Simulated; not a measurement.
{"formula": "HfCoRuIn", "space_group": "F-43m", "property": "Mössbauer parameters", "of": {"nucleus": "99Ru"}, "method": {"name": "r²SCAN", "program": "dft", "known_error": "In our tests its isomer shifts missed 11 measured ones by 0.06 mm/s on average, of a range of 1.9."}, "notes": ["The parameters are for atoms at rest. Velocities are for the γ ray of 89.4 keV. The coupling is eQVzz, for the excited level's tabulated quadrupole moment Q of +231 mb (Stone, IAEA, INDC(NDS)-0833, 2021).", "The hyperfine field rests on the calculated magnetic order, leaves out its orbital and dipolar parts, which can be as large, and isn't given as a value. In our tests on two oxides, with parallel spins, it was 0.9 and 2.9 times the measured one.", "The isomer shift is against Ru metal, from the density at the nucleus by a straight line that is fitted to the measured shifts of 11 sites. Four of those are complex ions, which we calculated in salts of our own choice. We haven't compared this nucleus's calculated couplings with measured ones.", "Spin–orbit coupling is left out, which can move the gradients at and beside Hf and In. In our tests it moved some heavy elements' by next to nothing, and Bi's in Bi₂Se₃ by over half.", "The gradients are those of the magnetic state, whose order, uneven filling of the orbitals or slight distortion can give a site a gradient or an asymmetry that the structure's symmetry forbids.", "The remaining notes are on the crystal's structure and ground state.", "r²SCAN puts the magnetic metals Cr, Fe and Co too low in energy beside many of their compounds, so one that has been made can seem unstable, most of all where that element is among its competing phases.", "A non-collinear magnetic order, of which none was calculated, may be lower.", "r²SCAN can give a metal moments that are too large, or that the real one lacks, and can choose the wrong order."], "values": {"sites": {"Ru": {"isomer_shift_mm_per_s": -0.36, "quadrupole_coupling_mm_per_s": 0.05, "Vzz_1e21_V_per_m2": 0.59, "asymmetry": 0, "Vzz_axis": "along ⟨111⟩ (along its bonds to Hf and In)", "contact_hyperfine_field_T": null}}}, "structure": {"cell": {"a": 6.334}, "sites": [["Hf", "4a", 0, 0, 0], ["Co", "4c", 0.25, 0.25, 0.25], ["Ru", "4d", 0.75, 0.75, 0.75], ["In", "4b", 0.5, 0.5, 0.5]], "relaxed_in": "r²SCAN", "starting_structure": "a calculated one from the Open Quantum Materials Database"}, "ground_state": {"method": "r²SCAN", "program": "dft", "energy_above_hull_meV_per_atom": 88, "magnetic_order": "antiferromagnetic"}, "notes_on_the_results": {"notes": ["At Ru the calculation gives a contact hyperfine field of size 0.8 T.", "By Löwdin's projections, Ru's d orbitals hold 7.56 electrons, and dxy + dx²−y² − (dxz + dyz)/2 − dz² is 0.00, with z along the axis of Vzz. These counts move charge from anions to cations, so they compare only between sites with like neighbours, and to about 0.03 electron. A positive imbalance makes Vzz more positive, but uneven p orbitals, which aren't counted, often outweigh it.", "The structure's symmetry would allow no gradient at Ru, but the magnetic order, or a distortion too slight to be shown, breaks that symmetry."]}, "run_times": {"this_property": ["r²SCAN single point with electric field gradients, 6 runs (8 atoms, spin-polarised): from 39 s (1,372 k-points) to 2.4 min (2,916 k-points) on 16 vCPUs (AMD EPYC), summing to 7.8 min.", "r²SCAN single point, 2 runs (8 atoms, 1,728 k-points, spin-polarised): 1.8 to 2.9 min each on 16 vCPUs (AMD EPYC).", "Together these used 3.3 vCPU-hours."]}}